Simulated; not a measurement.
{"formula": "ErCuS2", "space_group": "Pnma", "property": "point defect", "of": {"defect": "interstitial Cu"}, "method": {"name": "HSE06 supercell at one k-point, with the atoms held where r²SCAN left them after a search in PBEsol, and corrected for its size", "program": "VASP 6.6.1, with our DFT code for the band gap and the permittivities, and pydefect 0.10.1 for the correction"}, "notes": ["Charges from +3 to −1 were calculated, in a supercell of 64 atoms whose images lie 10.0 Å apart. There, at one mean-value k-point, away from Γ, VASP relaxed eleven defect structures with PBEsol, and then, with r²SCAN, the best at each charge that the defect held. A relaxation stops, often at its first step in the second functional, once it is predicted to gain under 4 meV more in the first or 8 meV in the second, and that gain is counted. One that runs out of steps may have up to 50 meV left. The size correction (after Kumagai and Oba) uses a static permittivity of 13.3 to 16.1 by axis.", "Where Cu has a partly filled d or f shell, its levels are less sure, since its structures and spins come from semilocal functionals, and a hybrid too can misplace such a shell.", "Only its likeliest places were calculated, so a lower one may have been missed. Only the nearest neighbours are listed, so longer bonds may be left out.", "The remaining notes are on the crystal's structure and ground state.", "Er is calculated as trivalent, with its 4f electrons held in the core, so their moment and levels are left out. Its PAW file is pslibrary's, regenerated with an added f projector that was set by agreement with VASP.", "r²SCAN puts Cu's and Ag's filled d levels too high, so such a compound's gap is typically 0.6 to 1.1 eV too narrow, and can close."], "caution": "Some of these results are doubtful; see the notes after them.", "values": {"host_band_gap_eV": 2.66, "stable_charges": [1, 0], "further_charges_may_be_stable": true, "transition_levels": [{"charges": "+1/0", "above_valence_band_eV": null, "below_conduction_band_eV": null}]}, "structure": {"cell": {"a": 13.278, "b": 3.911, "c": 6.214}, "sites": [["Er", "4c", 0.1341, 0.25, 0.0003], ["Cu", "4c", 0.4556, 0.25, 0.1215], ["S", "4c", 0.2956, 0.25, 0.2595], ["S", "4c", 0.4603, 0.25, 0.744]], "relaxed_in": "r²SCAN", "starting_structure": "a measured one from the Crystallography Open Database"}, "ground_state": {"method": "r²SCAN", "program": "our DFT code", "energy_above_hull_meV_per_atom": 0, "magnetic_order_without_4f_moments": "none"}, "notes_on_the_results": {"notes": ["VASP then ran HSE06 on three of the defect's structures and on the perfect cell, with the atoms held. Those are the states that were stable in r²SCAN or might become so, with any other spin that lay lowest in PBEsol but that neither of the two could hold, and the hybrid hasn't tested any other charge. The valence-band top is the perfect cell's highest level, moved by r²SCAN's step from its k-point to the true top, and the gap of 2.7 eV is HSE06's by our DFT code. The 4f electrons of Er are held in the core, so any band edge, level or trapping that they would bring is left out.", "As the Fermi level rises through the gap, the defect's charge goes from +1 to 0. (+1/0) isn't settled: at a charge of 0, the search for a trapped electron found only one that has at most a quarter of its orbital on any one atom, and whose depth this method can't give. It isn't known whether the defect can turn negative.", "Counting from the valence-band top, the study from r²SCAN's energies, in the same gap, has (+1/0) not settled.", "At a charge of +1, it has 3 S at 2.28 Å.", "These further numbers aren't settled. By HSE06's own states, at +1, 0 and −1, (+1/0) lies 0.00 eV inside the conduction band.", "HSE06 often makes so wide a gap too narrow, by a few tenths of an eV or, in the widest, by over 2 eV, so levels may lie further from one edge or both than is given, and one just inside the true gap may be missed."], "on_the_method": {"known_error": "This sort of defect wasn't checked systematically, but donors' levels deeper than 0.1 eV were 0.3 eV from measured ones on average, and anion vacancies' 0.5 eV."}}, "run_times": {"this_property": ["Our DFT code, r²SCAN single point (16 atoms, 30 k-points): 10 s on 4 vCPUs (AMD EPYC).", "Our DFT code, HSE06 single point with band energies (16 atoms, 30 k-points, bands at 4 k-points): 2.3 min on 16 vCPUs (AMD EPYC).", "Our DFT code, r²SCAN single point with band energies (16 atoms, 64 k-points, bands at 4 k-points): 19 s on 4 vCPUs (AMD EPYC).", "Our DFT code, r²SCAN DFPT Γ-point phonons, permittivity and Born charges with their ground state (16 atoms, 48 k-points, 384-point k-mesh for the field's response in a reduced basis): 8.5 min on 16 vCPUs (AMD EPYC).", "pydefect, finite-size charge corrections, 17 runs: 1 to 2 s each on 4 vCPUs (AMD EPYC), summing to 33 s.", "Its runs, timed or not, include those on the perfect crystal, and the semilocal search for the defect's structures."]}}